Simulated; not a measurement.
{"film": "amorphous In–Zn oxide (In:Zn = 1:2)", "defect": "one F in place of an O", "series": "F atoms in place of O in amorphous In–Zn oxide (In:Zn = 1:2), from site to site", "method": "Plane-wave PAW DFT in our DFT code, at the one k-point (¼, ¼, ¼) and at the film's own fixed lattice. r²SCAN found the structures, with the middle of a smooth cutoff at 330 eV in the searches and then at 540 eV. HSE06, DD-PBE0 and HISS are single points at those structures, at 510 eV. DD-PBE0 has 1/ε∞ = 0.249 of exact exchange, by the film's calculated ε∞, and HISS is a double range-separated hybrid. An even number of electrons was relaxed without spin, and then tested for a lower magnetic state in r²SCAN, but not in the hybrids. \"HSE06, relaxed\" is no single point, but has each structure converged again in HSE06. At each charge DFT relaxed starting structures about the site. Where a first round of those gave a form of the wanted sort, with an even number of electrons, a learned potential proposed more. The lowest form of that sort was taken, which needn't be the lowest in the cell. Where hops were searched, it then settled, step by step, into any lower minimum that it reaches with its charge kept, either over less than 0.2 eV or, if that minimum is no hop away, by a way no higher than its lowest hop. The film wasn't annealed about it. At +1 it's the ion F⁻ at the chosen O's site, or within 2.5 Å of it. At −1, r²SCAN searched for a form that traps two further electrons on metals, of which one lies within 4.2 Å of that site or of the ion. Where there is none, or the level (+1/−1) lies over the conduction edge, it's a shallow donor as far as this search shows, and any such trap is at most metastable. Its starts had the ion at or beside its site, so that form and level are for an ion that has had no time to diffuse away. Parting into a neutral vacancy and a distant ion is often lower, and is estimated apart, where both were calculated. That adds the vacancy's formation energy to that of the added ion that is its cell's lowest in r²SCAN, with no interaction or barrier. Charge 0 wasn't searched, since all three traps of one electron that we tested gave it to the band in a larger cell. A formation energy has the Fermi level at the same method's conduction edge, counts F from ½F₂ and O from ½O₂ at rest, and has Kumagai and Oba's correction for a charge's images. A level (q/q′) is the Fermi level at which those charges' lowest forms tie. Unless they say otherwise, levels are counted from the same method's conduction edge in the perfect cell, with its atoms at rest, so a positive one is in the band. The valence edge is that cell's highest filled level, and a level under it means that the holes would rather be in the band. Two charges' forms may lie at different places, and what is calculated from both then includes the energy of that move. The edges are from a 2×2×2 mesh through Γ. Electrons that spread over more than a quarter of the atoms are the band's, and give no value. Atoms' charges and spins, lengths and harmonic wavenumbers are r²SCAN's, the last with all but the defect's own atoms held. A free energy adds the ideal gases, those atoms' modes and an O₂'s spin states, less the chosen O's three modes for each O of the film that those atoms include or replace, and no other change in the film's vibrations or edges. To see whether the glass itself had relaxed, each of r²SCAN's forms was undone and relaxed, which can miss a gain. A form one hop away wasn't, and may include one. It's the end of a hop that was recorded, and others may end lower. In, Ga and Zn count as bonded to O, F or N within 2.65, 2.35 and 2.5 Å, and to Cl within 0.35 more. Two anions are bonded within 2.1 Å, or 2.3 with Cl. A metal's count of O leaves out an added O₂. Its bond to O is broken or made if it passes that length by 0.15 Å on both sides. Coordinates are in Å from the middle of the defect's anions, or from the O that has most of a lone hole, as are a form's distances to the chosen site and to other forms. The film's change leaves out any atom that is added or taken out, with its bonds.", "film's_making": "The film is modelled by 7 cubic, periodic and stoichiometric cells of 156 atoms, with no surface and no hydrogen of their own. A learned potential cooled each from a melt, at 10 K/ps from 1,900 to 700 K, at no pressure. 1 more of this film's cells was dropped for beginning to crystallise. r²SCAN relaxed the cells to zero pressure, though a cube keeps a shear stress of about 1 GPa, and aged them: it put a vacancy (neutral, and +2) or a proton at each O, or a hydride beside each metal atom, relaxed, undid that and relaxed again, and kept any form that was over 0.04 eV lower with no O–O or metal–metal bond. A wider search can still find lower ones. A sputtered or ALD film isn't made so, and its structure may differ.", "known_errors": "At 30 sites of ten such defects in three compositions, r²SCAN's search was repeated with up to twice the starts and other random shakes. Of their 55 forms, 51 kept their energy within 0.05 eV. The other four differed by 0.3 to 0.5 eV (20 to 35% of r²SCAN's mean gap), two each way, so a search can miss a lower form. The two that fell were among the five traps beside F or Cl, so the level (+1/−1) may well be too high, there by 0.15 eV. In cells four times as large, relaxed again in r²SCAN at the lower cutoff and with no new search, 55 formation energies moved by 0.13 eV, and 39 levels by 0.12 (root mean squares; both about 9% of that gap). Those of charged added O, of two holes and of two trapped electrons moved by up to 0.5. At the same structures, 16 r²SCAN levels differed in VASP by 0.04 eV, and 47 formation energies by 0.08 (root mean squares; 3 and 6% of that gap). From each method's conduction edge, 27 two-electron levels of added O, and of N, F or Cl in an O's place, lay on average 0.60 eV higher in r²SCAN than in the RPA with G₀W₀'s edge, and 0.42 higher in HSE06 (20 and 14% of G₀W₀'s gap). DD-PBE0's and HISS's differed from the RPA's by 2 and 4% of it (root mean squares).", "lab_check": "No energy or level of this defect in an amorphous film was compared with a measurement, so those and their trends with composition are unchecked. In crystals, the enthalpies of making ZnF₂ and GaF₃ from their metals' oxides and F₂, with O₂ given off, were compared with measured ones, at 298 K and with r²SCAN's harmonic modes. HSE06's were 2.5% off (0.05 eV for each F; a root mean square), within our bar of 0.2 eV, r²SCAN's and DD-PBE0's 3%, and HISS's 6%. In crystalline In₂O₃ and ZnO, r²SCAN's search found no form that traps further electrons. That agrees with measured films of In₂O₃ and (Mg,Zn)O, in which F is a shallow donor, though most of their F gives no carrier. HSE06's gap of amorphous InGaZnO₄ is 21% under measured ones, and DD-PBE0's and HISS's are 8 to 9% over.", "cell": {"atoms": "In24 Zn48 O84", "side_Å": 12.48, "film's_density_g/cm³": 6.17}, "site": "cell 5, site 74 (InZn3), an O that was chosen at random, apart from its cell's others", "that_O_in_the_perfect_film": {"its_metals_(and_how_many_O_each_has)": "Zn at 1.92 Å (4 O), Zn at 1.99 Å (4 O), Zn at 2.08 Å (5 O), In at 2.10 Å (4 O)", "Bader_charge_e": -1.29, "electron's_potential_energy_over_the_mean_at_O_eV": -0.4, "atoms_within_3.5_Å_of_it_xyz": "O 0.00 0.00 0.00; Zn 1.66 -0.66 -0.71; Zn 0.77 1.32 1.27; Zn -0.37 -1.52 1.37; In -1.62 0.18 -1.32; O 1.96 -1.62 1.08; O -1.64 -0.10 2.23; O -0.51 2.72 1.20; O -1.36 -1.56 -2.37; O 1.39 -2.39 -1.56; O -1.17 1.95 -2.31; O -3.17 0.81 -0.14; O 3.03 0.58 -1.12; In -2.35 1.85 1.59; O 1.18 0.75 3.11; O -1.00 -3.23 0.44; Zn -0.45 -3.10 -1.42"}, "cell's_gap_eV": {"r²SCAN": 0.97, "HSE06": 2.05, "DD-PBE0": 2.73, "HISS": 2.95, "HSE06, relaxed": 2.1}, "calculated_static_permittivity_in_the_correction": 14.1, "charges": [{"charge": "+1", "starting_structures": "26, of which 1 went to another place or bonding", "it_is": "a fluoride ion", "its_anions": [{"atom": "F", "its_metals_(and_how_many_O_each_has)": "Zn at 1.95 Å (3 O), Zn at 2.19 Å (4 O), In at 2.20 Å (4 O)", "Bader_charge_e": -0.79}], "from_the_chosen_site_Å": 0.62, "film's_change": {"furthest_move": "Zn by 1.14 Å", "move_over_0.5_Å": "3 Zn, 5 O and 1 In", "bonds_broken": "1 In–O and 3 Zn–O", "bonds_made": "2 In–O and 4 Zn–O"}, "atoms_within_3.5_Å_xyz": "F 0.00 0.00 0.00; Zn 1.89 -0.30 -0.35; Zn -0.08 -1.23 1.81; In -1.66 0.49 -1.37; O -0.07 2.44 1.12; O -1.08 -1.33 -2.13; O 2.08 -1.19 1.51; O 1.68 -2.05 -1.17; O -1.23 0.12 2.65; Zn -0.17 -2.73 -1.04; O -2.86 1.09 0.17; O -0.69 -2.89 0.82; O -0.87 2.29 -1.99; In -1.93 1.99 1.85", "its_own_atoms'_wavenumbers_cm⁻¹": [407, 275, 207], "formation_energy_eV": {"r²SCAN": -1.48, "HSE06": -1.29, "DD-PBE0": -0.99, "HISS": -1.03, "HSE06, relaxed": -1.27}, "of_which_the_images'_correction_in_r²SCAN_eV": 0.09, "to_add_for_a_free_energy_eV": {"against": "1 bar of F₂ and 0.2 bar of O₂"}}, {"charge": "−1", "starting_structures": "52, of which 31 shared their charge with a band, or had no bond to hold it", "it_is": "a fluoride ion, with two electrons trapped near it", "its_anions": [{"atom": "F", "its_metals_(and_how_many_O_each_has)": "Zn at 1.95 Å (4 O), Zn at 2.07 Å (3 O), In at 2.21 Å (4 O), Zn at 2.44 Å (4 O)", "Bader_charge_e": -0.81}], "trapped_electrons": {"of_the_highest_filled_level": "In with 3 O has 18% (and gains 0.74 e), Zn with 3 O has 12% (and gains 0.29 e), Zn with 3 O has 6% (and gains 0.08 e)", "closest_of_those_metals": "Zn–Zn at 2.79 Å, against 2.66 in the perfect film"}, "from_the_chosen_site_Å": 1.08, "film's_change": {"furthest_move": "O by 3.73 Å", "move_over_0.5_Å": "3 O, 1 Zn and 1 In", "bonds_broken": "2 In–O and 1 Zn–O", "bonds_made": "2 In–O and 4 Zn–O"}, "atoms_within_3.5_Å_xyz": "F 0.00 0.00 0.00; Zn -0.81 -0.88 1.53; Zn 1.84 0.64 -0.69; In -1.09 1.33 -1.39; Zn -0.09 -2.01 -1.39; O 0.63 2.35 -0.52; O 1.73 -1.18 -1.52; O -0.81 -2.51 0.35; O -1.00 -0.46 -2.43; O -1.35 0.86 2.24; Zn 1.14 2.54 1.39; O -2.73 1.78 -0.22; Zn 2.74 -1.91 -0.01; O 0.50 -1.84 2.77; O -3.11 -1.29 -0.47", "its_own_atoms'_wavenumbers_cm⁻¹": [462, 282, 237], "trapped_electrons'_Kohn–Sham_level_from_the_conduction_edge_eV": {"r²SCAN": -0.49, "HSE06": -1.18, "DD-PBE0": -1.83, "HISS": -1.76, "HSE06, relaxed": -1.2}, "formation_energy_eV": {"r²SCAN": 1.05, "HSE06": 0.93, "DD-PBE0": 0.63, "HISS": 0.79, "HSE06, relaxed": 0.89}, "of_which_the_images'_correction_in_r²SCAN_eV": 0.07, "to_add_for_a_free_energy_eV": {"against": "1 bar of F₂ and 0.2 bar of O₂", "100 °C": -0.05}}], "between_the_charges'_forms_in_r²SCAN_Å": {"+1 and −1": 0.8}, "levels_from_the_conduction_edge_eV": {"(+1/−1)": {"r²SCAN": 1.27, "HSE06": 1.11, "DD-PBE0": 0.81, "HISS": 0.91, "HSE06, relaxed": 1.08}}, "stablest_of_these_charges_at_the_conduction_edge,_before_any_hop": {"r²SCAN": "+1", "HSE06": "+1", "DD-PBE0": "+1", "HISS": "+1", "HSE06, relaxed": "+1"}, "those_methods_agree_on_it": true, "formation_energy_of_this_site's_bare_vacancy,_before_any_settling_elsewhere,_by_charge_eV": {"+2": {"r²SCAN": 2.11, "HSE06": 2.35, "DD-PBE0": 2.97, "HISS": 3.52, "HSE06, relaxed": 2.43}, "0": {"r²SCAN": 2.88, "HSE06": 2.67, "DD-PBE0": 2.69, "HISS": 3.06, "HSE06, relaxed": 2.67}}, "energy_of_filling_it_from_½F₂,_with_electrons_at_the_conduction_edge_eV": {"from charge 0 to +1": {"r²SCAN": -4.36, "HSE06": -3.96, "DD-PBE0": -3.68, "HISS": -4.09, "HSE06, relaxed": -3.94}, "from charge +2 to +1": {"r²SCAN": -3.59, "HSE06": -3.64, "DD-PBE0": -3.96, "HISS": -4.55, "HSE06, relaxed": -3.7}}, "if_it_parts_into_that_vacancy_and_a_distant_ion": {"added_ions_compared_in_this_cell": 2, "formation_energy_of_the_lowest_at_−1_eV": {"r²SCAN": -2.85, "HSE06": -2.8, "DD-PBE0": -3.12, "HISS": -3.55, "HSE06, relaxed": -2.83}, "its_sum_with_the_neutral_vacancy's_eV": {"r²SCAN": 0.03, "HSE06": -0.14, "DD-PBE0": -0.43, "HISS": -0.49, "HSE06, relaxed": -0.16}, "that_sum_over_the_searched_form_at_−1_eV": {"r²SCAN": -1.02, "HSE06": -1.06, "DD-PBE0": -1.06, "HISS": -1.28, "HSE06, relaxed": -1.05}, "level_(+1/−1)_with_that_sum,_from_the_conduction_edge_eV": {"r²SCAN": 0.75, "HSE06": 0.58, "DD-PBE0": 0.28, "HISS": 0.27, "HSE06, relaxed": 0.56}, "note": "The bare vacancy is shallow in r²SCAN, so the band may take its electrons."}, "notes": ["At charge +1, this is the form into which it settled while its hops were searched, 0.31 eV under the first search's lowest in r²SCAN. ", "At charge −1, in r²SCAN, the highest filled level lies within 0.55 eV of the conduction edge, so in a larger cell the band may take its electrons.", "In r²SCAN, HSE06, DD-PBE0, HISS and relaxed HSE06 it's a shallow donor here, unless the ion can leave its site behind, and this form at −1 is at most metastable."], "note_on_the_runs": "A run of rough relaxations has up to four, with the time of all and the steps of the longest.", "run_times": ["rough r²SCAN relaxations of a search, in our DFT code, 39 runs (156 atoms): 70 to 1,983 s each on 4 vCPUs (AMD EPYC, Intel Xeon).", "relaxations with a learned potential, and not DFT (156 atoms): 7 s on one shared H100.", "r²SCAN relaxation and single point, in our DFT code, 3 runs (156 atoms): 166 to 347 s each on 8 vCPUs (AMD EPYC, AMD EPYC 9755, Intel Xeon).", "single points in HSE06, DD-PBE0, HISS, with the search for lower states, in our DFT code, 3 runs (156 atoms): 40 to 50 s each on one H100.", "HSE06 relaxation and single point, in our DFT code, 3 runs (156 atoms): 23 to 24 s each on one H100.", "r²SCAN force constants by finite differences, in our DFT code, 4 runs (156 atoms): 160 to 814 s each on 8 vCPUs (AMD EPYC, AMD EPYC 9755, Intel Xeon).", "the molecule F₂ in each method, with its modes, in our DFT code (2 atoms): 186 s on 8 vCPUs (AMD EPYC).", "the molecule O₂ in each method, in our DFT code (2 atoms): 65 s on one H200.", "rough r²SCAN relaxations of a search, in our DFT code (156 atoms): 45 s on 8 vCPUs (AMD EPYC).", "r²SCAN relaxation and single point, in our DFT code (156 atoms): 11 s on one H200.", "single points in HSE06, DD-PBE0, HISS, with the search for lower states, in our DFT code (156 atoms): 35 s on one H200.", "HSE06 relaxation and single point, in our DFT code (156 atoms): 19 s on one H200.", "single points in r²SCAN, HSE06, DD-PBE0, HISS, with the search for lower states, in our DFT code (156 atoms): 94 s on one H200.", "single points in HSE06, with the search for lower states, in our DFT code (156 atoms): 32 s on one H200."]}